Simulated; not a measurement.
{"formula": "Ra5HO4", "space_group": "C2/m", "property": "optical response and colour of a metal", "method": {"name": "r²SCAN", "program": "dft", "known_error": "In our tests on 21 metals, its reflectance near 633 nm missed the measured one by 4 percentage points in the median, but by 19 to 28 in copper, TiN and AuAl₂, and in an earlier test by 38 in VN."}, "notes": ["The spectrum is that of independent particles, without local fields or spin–orbit coupling. The free electrons' damping isn't calculated, but taken as 0.1 eV. The transitions between bands are smeared by 0.1 eV, and their lifetimes, which would smooth peaks and dips, are left out.", "A reflectance is a flat surface's at normal incidence, and the colour is that of its mirror reflection in daylight. They and ε are means over polarisations. The film is free-standing and has that mean ε, and the sunlight is AM1.5G. The sphere is far smaller than the wavelength, and a value for a range is a mean over photon energy. The dip is the lowest clear local minimum from 390 to 750 nm, and its place is only rough.", "The lowest plasmon is taken as the first energy at which ε₁ rises through zero with an ε₂ under 2, or under 5 if that zero is sharp. The strongest peak of energy loss can lie far higher.", "The remaining notes are on the crystal's structure and ground state.", "Nearly all the compounds of Ra from which the hull is built are copies of like elements' compounds, so a missing competing phase is likelier than usual."], "values": {"unscreened_plasma_energy_of_free_electrons_eV": 2.53, "least_unscreened_plasma_energy_over_polarisations_eV": 2.29, "polarisation_of_plasmon_and_onset": "in the direction in which the crystal conducts best", "lowest_plasmon_eV": 1.5, "interband_onset_eV": null, "width_of_clear_window_above_plasmon_eV": 2.07, "reflectance_percent": {"450 nm": 9, "550 nm": 6, "633 nm": 3, "650 nm": 2}, "permittivity_at_633_nm": {"ε1": 1.8, "ε2": 0.26}, "dip_in_reflectance": {"wavelength_nm": 700, "reflectance_percent": 1}, "interband_ε2": {"0.5 eV": 5.2, "0.75 eV": 3.4, "1 eV": 1.7, "1.25 eV": 1.0, "1.5 eV": 0.58, "2 eV": 0.16, "3 eV": 0.14, "5 eV": 2.8}, "colour_CIELAB": {"L*": 28, "a*": -5, "b*": -13, "C*": 14}, "sunlight_absorbed_by_an_opaque_piece_percent": 72, "daylight_through_a_10_nm_film_percent": 96, "width_of_hyperbolic_range_eV": 0.0, "absorption_of_a_small_sphere_in_water_um2_per_um3": {"400 to 700 nm": 1.5, "700 to 1350 nm": 25}, "mean_interband_ε2_from_800_to_2500_nm": 2.2}, "structure": {"cell": {"a": 13.513, "b": 4.038, "c": 10.001, "beta": 119.83}, "sites": [["Ra", "2a", 0, 0, 0], ["Ra", "4i", 0.2053, 0, 0.8094], ["Ra", "4i", 0.3953, 0, 0.6104], ["O", "4i", 0.1989, 0, 0.3065], ["O", "4i", 0.3965, 0, 0.0978], ["H", "2c", 0, 0, 0.5]], "relaxed_in": "r²SCAN", "starting_structure": "a guess, made by putting other elements into another crystal's structure, with its cell estimated from like compounds, by learned potentials and a fit to DFT's volumes"}, "ground_state": {"method": "r²SCAN", "program": "dft", "energy_above_hull_meV_per_atom": 60, "magnetic_order": "none"}, "notes_on_the_results": {"notes": ["The free electrons' plasma energy is 2.53 eV (2.8 along b, 2.5 at 10° from a and 2.3 nearly perpendicular to the ab plane). The plasmon is given for light polarised in the direction in which the crystal conducts best. With the transitions between bands, the lowest plasmon lies at 1.50 eV, where that polarisation's ε₁ rises through zero and ε₂, with the free electrons' part, is 0.91.", "For light polarised in the direction in which the crystal conducts best, the ε₂ of the transitions between bands is already over 1 at 0.3 eV, the lowest energy that is looked at, so no onset is given. But it falls under 1 higher up. Counting only energies below 5 eV, it stays there longest from 1.41 eV, and that stretch ends at 3.58 eV. It stays under 1 from the plasmon up to 3.58 eV, which is a clear window of 2.07 eV.", "Between 0.5 and 5 eV, a small sphere of it in water absorbs with its most prominent peak at 1.14 eV, where its cross-section for each volume is 65 μm² per μm³ and ε is −3.6 + 1.3i for the polarisation that absorbs most. The sphere's plasmon needs ε₁ near −3.5 and a small ε₂."]}, "run_times": {"this_property": ["r²SCAN single point with independent-particle optics (10 atoms, 288 k-points, 92 empty bands, k·p interpolation between the k-points): 35 min on 16 vCPUs (Intel Xeon)."]}}